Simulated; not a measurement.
{"formula": "Mg7In4", "space_group": "P-6m2", "property": "relaxed structure and formation energy", "method": {"name": "r²SCAN", "program": "dft", "known_error": "On alloys and other crystals with few anions or none in our tests, it missed measured formation enthalpies by 0.05 eV per atom and volumes by 1.5% on average. Its competing phases and elements may have used any of our builds. Put on one zero, their energies agreed within 0.13 meV per atom in nine of ten, but about one magnetic run in fifty ended in another state."}, "notes": ["A learned potential took the relaxation's first steps, and DFT finished it. No distortion of lower symmetry was looked for, except any that an order of spins or orbitals brings, so the crystal may be unstable against one.", "The hull is built from a list of measured and predicted phases of these elements, in the same method. Most of those were relaxed by a learned potential and then loosely by DFT, which in a few left the potential's cell as it was.", "The states at the Fermi level are averaged over about 0.1 eV.", "A label such as Mg1 counts that element's sites, in the structure's order.", "The formation energy is relative to hcp Mg and tetragonal In.", "Our list of phases has no other structure of this formula, so none was compared."], "structure": {"cell": {"a": 9.409, "c": 3.357}, "sites": [["Mg", "1a", 0, 0, 0], ["Mg", "3j", 0.5247, 0.4753, 0], ["Mg", "3k", 0.1846, 0.8154, 0.5], ["In", "1c", "1/3", "2/3", 0], ["In", "3k", 0.8317, 0.1683, 0.5]], "relaxed_in": "r²SCAN", "before_relaxation": {"source": "a calculated one from the Alexandria database", "space_group": "P-6m2", "cell": {"a": 9.574, "c": 3.331}, "sites": [["Mg", "1a", 0, 0, 0], ["Mg", "3j", 0.522, 0.478, 0], ["Mg", "3k", 0.1833, 0.8167, 0.5], ["In", "1c", "1/3", "2/3", 0], ["In", "3k", 0.8309, 0.1691, 0.5]]}}, "values": {"formation_energy_eV_per_atom": -0.119, "energy_above_hull_meV_per_atom": 11, "cohesive_energy_eV_per_atom": 2.08, "band_gap_eV": 0.0, "states_at_fermi_level_per_eV_per_atom": 0.26, "unenhanced_sommerfeld_coefficient_mJ_per_K2_per_mol_of_atoms": 0.62, "density_g_per_cm3": 4.06, "volume_Å3_per_atom": 23.4, "magnetic_order": "none", "dimensions_of_bonding": 3, "is_polar": false, "nearest_neighbours_Å": {"Mg–In": 2.88}, "neighbours": {"Mg1": "6 In at 3.22 Å and 8 Mg (2 at 3.36 and 6 at 3.44 Å)", "Mg2": "5 In (4 at 3.03 and 1 at 3.12 Å) and 6 Mg (4 at 3.30 and 2 at 3.36 Å)", "Mg3": "4 In (2 at 2.88 and 2 at 2.95 Å) and 8 Mg (4 at 3.30, 2 at 3.36 and 2 at 3.44 Å) [anticuboctahedron]", "In1": "9 Mg (6 at 2.95 and 3 at 3.12 Å) and 2 In at 3.36 Å", "In2": "8 Mg (2 at 2.88, 4 at 3.03 and 2 at 3.22 Å) and 2 In at 3.36 Å"}, "lowest_mixture_of_other_formulas": [{"formula": "Mg2In", "space_group": "P-62m", "share_of_atoms": 0.818, "formation_energy_eV_per_atom": -0.13, "structure_is_from": "the Materials Project"}, {"formula": "MgIn", "space_group": "P4/mmm", "share_of_atoms": 0.182, "formation_energy_eV_per_atom": -0.136, "structure_is_from": "the Materials Project"}], "energy_above_that_mixture_meV_per_atom": 11}, "notes_on_the_results": {"notes": ["The relaxed crystal is itself among the listed phases, one from Alexandria.", "No moments survive from a start with parallel spins."]}, "run_times": {"relaxation_and_ground_state": ["The learned potential PET-MAD, first guess at the structure, which DFT may not use (11 atoms): 11 s on 4 vCPUs (AMD EPYC).", "r²SCAN single point, 3 runs (11 atoms): from 8 s (176 k-points, light settings) to 31 s (63 k-points, spin-polarised) on 4 vCPUs, summing to 52 s.", "r²SCAN single point (11 atoms, 405 k-points): 3 s on one H100 GPU.", "r²SCAN relaxation (11 atoms, 176 k-points, 4 steps): 6 s on 16 vCPUs (AMD EPYC).", "r²SCAN relaxation (11 atoms, 405 k-points, 6 steps): 28 s on 4 vCPUs (AMD EPYC 9R45).", "r²SCAN single point with band energies (11 atoms, 300 k-points, bands at 108 k-points): 11 s on 16 vCPUs (AMD EPYC).", "Together these used 11 vCPU-minutes and 3 s of an H100."]}}